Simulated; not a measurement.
{"series": "The step along [1-12] between (110) terraces, on the (7 5 -1) faces of fcc crystals", "what_changes": "the crystal", "about": "These values are gathered from the members' own records, and the series may have further members that aren't given here. A pair of members is compared in the methods that have both. The methods disagree on it if two put it in opposite orders, each by more than any stated margin, and it's otherwise too close to tell if one is within that margin. Signs are counted likewise. A percentage is null where the mean size is within the margin. Agreement between methods doesn't show that they're right.", "quantities": [{"quantity": "the step's energy, in meV/Å", "methods_and_checks": [{"for": ["Cu", "Rh"], "about": "Single points in VASP on PBEsol's structures, each stretched to the method's own bulk lattice, at 0 K and with no reconstruction. The slabs are about 18 Å thick, with 0.3 eV of smearing. The method missed our check against 13 measured step energies: r²SCAN+rVV10 was within 20% on Cu, Ag, Pt and Pb, but far off on TiN(111) and Nb(110). Its dipoles were 28% and 76% under two measured ones."}, {"for": ["Ir"], "about": "Single points in VASP on PBEsol's structures, each stretched to the method's own bulk lattice, at 0 K and with no reconstruction. The slabs are about 24 Å thick, with 0.3 eV of smearing. The method missed our check against 13 measured step energies: r²SCAN+rVV10 was within 20% on Cu, Ag, Pt and Pb, but far off on TiN(111) and Nb(110). Its dipoles were 28% and 76% under two measured ones."}], "members": [{"member": "Cu", "note": "The thinner slab moves PBEsol's dipole of 0.025 debye by 0.017, so the dipoles are only rough.", "r²SCAN+rVV10": 42.8, "PBEsol": 39.7, "RPBE": 27.3, "LDA": 41.7}, {"member": "Ir", "note": "The thinner slab moves PBEsol's dipole of -0.054 debye by 0.024, so the dipoles are only rough.", "r²SCAN+rVV10": 59.0, "PBEsol": 59.6, "RPBE": 46.2, "LDA": 61.4}, {"member": "Rh", "note": "In r²SCAN+rVV10, spin lowers the thinner slab by 12 meV for each period of step, so that method's values, which are without spin, aren't of its lowest state. The other methods weren't tried with spin. The thinner slab moves PBEsol's dipole of -0.019 debye by 0.024, so the dipoles are only rough.", "r²SCAN+rVV10": 64.1, "PBEsol": 63.4, "RPBE": 49.8, "LDA": 66.1}], "agreement": {"margin": 3.0, "all methods": {"on_each_member's_sign": {"agree": 3, "disagree": 0}, "on_each_pair's_order": {"agree": 3, "disagree": 0}}, "PBEsol against r²SCAN+rVV10": {"on_each_member's_sign": {"agree": 3, "disagree": 0}, "on_each_pair's_order": {"agree": 3, "disagree": 0}, "mean_difference": -1.07, "mean_absolute_difference_as_percent_of_the_mean_size": 2.7, "mean_absolute_difference_in_changes_between_members_as_percent_of_their_mean_size": 17.4}, "RPBE against r²SCAN+rVV10": {"on_each_member's_sign": {"agree": 3, "disagree": 0}, "on_each_pair's_order": {"agree": 3, "disagree": 0}, "mean_difference": -14.2, "mean_absolute_difference_as_percent_of_the_mean_size": 25.7, "mean_absolute_difference_in_changes_between_members_as_percent_of_their_mean_size": 12.7}, "LDA against r²SCAN+rVV10": {"on_each_member's_sign": {"agree": 3, "disagree": 0}, "on_each_pair's_order": {"agree": 3, "disagree": 0}, "mean_difference": 1.1, "mean_absolute_difference_as_percent_of_the_mean_size": 3.3, "mean_absolute_difference_in_changes_between_members_as_percent_of_their_mean_size": 16.4}}}, {"quantity": "the step's dipole, in debye for each period", "methods_and_checks": [{"for": ["Cu", "Rh"], "about": "Single points in VASP on PBEsol's structures, each stretched to the method's own bulk lattice, at 0 K and with no reconstruction. The slabs are about 18 Å thick, with 0.3 eV of smearing. The method missed our check against 13 measured step energies: r²SCAN+rVV10 was within 20% on Cu, Ag, Pt and Pb, but far off on TiN(111) and Nb(110). Its dipoles were 28% and 76% under two measured ones."}, {"for": ["Ir"], "about": "Single points in VASP on PBEsol's structures, each stretched to the method's own bulk lattice, at 0 K and with no reconstruction. The slabs are about 24 Å thick, with 0.3 eV of smearing. The method missed our check against 13 measured step energies: r²SCAN+rVV10 was within 20% on Cu, Ag, Pt and Pb, but far off on TiN(111) and Nb(110). Its dipoles were 28% and 76% under two measured ones."}], "members": [{"member": "Cu", "note": "The thinner slab moves PBEsol's dipole of 0.025 debye by 0.017, so the dipoles are only rough.", "r²SCAN+rVV10": 0.024, "PBEsol": 0.025, "RPBE": 0.021, "LDA": 0.024}, {"member": "Ir", "note": "The thinner slab moves PBEsol's dipole of -0.054 debye by 0.024, so the dipoles are only rough.", "r²SCAN+rVV10": -0.067, "PBEsol": -0.054, "RPBE": -0.061, "LDA": -0.051}, {"member": "Rh", "note": "In r²SCAN+rVV10, spin lowers the thinner slab by 12 meV for each period of step, so that method's values, which are without spin, aren't of its lowest state. The other methods weren't tried with spin. The thinner slab moves PBEsol's dipole of -0.019 debye by 0.024, so the dipoles are only rough.", "PBEsol": -0.019, "RPBE": -0.026, "LDA": -0.017}]}]}